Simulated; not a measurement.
{"formula": "Cd3TeS2", "space_group": "Fdd2", "property": "self-trapping of a carrier as a small polaron", "of": {"carrier": "hole"}, "method": {"name": "r²SCAN+rVV10 supercell at one k-point, searched from several distortions in PBEsol, with the carrier's self-interaction avoided by taking its energy from an orbital of the distorted, neutral cell and its forces from a run with a twentieth of it, and corrected for the cell's size", "program": "VASP 6.6.1, with our DFT code for the permittivities, and pydefect 0.10.1 for the correction", "known_error": "In 34 cases in oxides and halides, of which only three were free holes, it agreed with measurement on whether a carrier traps itself."}, "notes": ["Only a few of the crystal's bonds and sites were distorted, so a trap elsewhere isn't ruled out.", "The values leave out spin–orbit coupling.", "The remaining notes are on the crystal's structure and ground state.", "Without spin–orbit coupling, a narrow gap in r²SCAN+rVV10 of a compound of Sb, Te, Hg or Tl can be too wide as well as too narrow."], "structure": {"cell": {"a": 8.579, "b": 25.74, "c": 12.114}, "sites": [["Cd", "16b", 0.0005, 0.2406, 0], ["Cd", "16b", 0.0184, 0.4186, 0.5164], ["Cd", "16b", 0.0182, 0.0783, 0.511], ["Te", "16b", 0.0017, 0.3295, 0.1331], ["S", "8a", 0, 0, 0.1355], ["S", "8a", 0, 0, 0.6361], ["S", "16b", 0.0006, 0.164, 0.1334]], "relaxed_in": "r²SCAN+rVV10", "starting_structure": "a calculated one from the Alexandria database"}, "values": {"trapping_energy_eV": 0.0}, "ground_state": {"method": "r²SCAN+rVV10", "program": "our DFT code", "energy_above_hull_meV_per_atom": 23, "magnetic_order": "none"}, "notes_on_the_results": {"notes": ["The supercell has 72 atoms, and its images lie 12.1 Å apart. In that cell, at one mean-value k-point, away from Γ, VASP relaxed five starting distortions with PBEsol, in which none bound the hole, and then the likeliest of them with r²SCAN+rVV10. In r²SCAN+rVV10, at that k-point, the undistorted cell's highest filled orbital is 47% on Te, 33% on S and 20% on Cd, counting only what lies within spheres about the atoms.", "No self-trapped hole was found. Held on a pair of Te that were 4.39 Å apart, it costs 0.20 eV more than a free hole at the valence-band top, and is on the verge of spreading out. So the trapping energy is given as 0. A large polaron, wider than the cell, isn't ruled out.", "A starting distortion around a single atom was calculated for Te, S and Cd. A lower state may have been missed, since the starting structures covered two of the three sites of S and one of the three sites of Cd. The valence-band top is mixed with Cd's 4d levels, which r²SCAN+rVV10 puts too high. That favours a free hole, so a hole that would trap itself may have been missed."]}, "run_times": {"this_property": ["Our DFT code, r²SCAN single point (24 atoms, 15 k-points): 34 s on 4 vCPUs (AMD EPYC).", "Our DFT code, r²SCAN single point (24 atoms, 75 k-points): 25 s on 16 vCPUs (AMD EPYC).", "Our DFT code, r²SCAN single point with band energies (24 atoms, 15 k-points, bands at 33 k-points): 31 s on 16 vCPUs (AMD EPYC).", "Our DFT code, r²SCAN single point with band energies (24 atoms, 15 k-points, bands at 4 k-points): 37 s on 4 vCPUs (AMD EPYC).", "Our DFT code, r²SCAN DFPT Γ-point phonons, permittivity and Born charges with their ground state (24 atoms, 48 k-points, further k-points of its own for the field's response): 7.0 min on 16 vCPUs (AMD EPYC).", "pydefect, finite-size charge corrections: 3 s on 4 vCPUs (Intel Xeon)."]}}